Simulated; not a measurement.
{"formula": "BaI3", "space_group": "P-1", "property": "relaxed structure and formation energy", "method": {"name": "r²SCAN+rVV10", "program": "our DFT code"}, "notes": ["The values with spin–orbit coupling rest on a further run, with no atom moved. All the others leave it out. In our tests on six compounds, our DFT code and VASP differed by 0.01 eV per atom on average in the coupling's effect on the formation energy.", "The hull is built from a list of measured and predicted phases of these elements, in the same method. Most of those were relaxed by a learned potential and then loosely by DFT, which in a few left the potential's cell as it was.", "A label such as I1 counts that element's sites, in the structure's order.", "The formation energy is relative to bcc Ba and solid I₂.", "Our list of phases has no other structure of this formula, so none was compared.", "The gap of a halide in r²SCAN+rVV10 is typically 25 to 35% too narrow, by our tests."], "structure": {"cell": {"a": 6.553, "b": 7.24, "c": 9.242, "alpha": 111.32, "beta": 110.41, "gamma": 92.94}, "sites": [["Ba", "2i", 0.1102, 0.3779, 0.2365], ["I", "2i", 0.0516, 0.8912, 0.2215], ["I", "2i", 0.3398, 0.702, 0.6504], ["I", "2i", 0.3966, 0.6468, 0.086]], "relaxed_in": "r²SCAN+rVV10", "before_relaxation": {"source": "a calculated one from the Alexandria database", "space_group": "P-1", "cell": {"a": 6.43, "b": 8.098, "c": 9.219, "alpha": 111.26, "beta": 107.94, "gamma": 92.34}, "sites": [["Ba", "2i", 0.1225, 0.3364, 0.2328], ["I", "2i", 0.0419, 0.8946, 0.2031], ["I", "2i", 0.3151, 0.6933, 0.6201], ["I", "2i", 0.3734, 0.6289, 0.0759]]}}, "values": {"formation_energy_eV_per_atom": -1.498, "energy_above_hull_meV_per_atom": 73, "cohesive_energy_eV_per_atom": 3.14, "band_gap_eV": 1.71, "gap_is_direct": false, "least_direct_gap_eV": 1.89, "density_g_per_cm3": 4.59, "volume_Å3_per_atom": 46.85, "magnetic_order": "none", "formation_energy_with_spin_orbit_eV_per_atom": -1.485, "band_gap_with_spin_orbit_eV": 1.62, "least_direct_gap_with_spin_orbit_eV": 1.8, "dimensions_of_bonding": 3, "is_polar": false, "nearest_neighbours_Å": {"I–I": 2.87, "Ba–I": 3.39}, "neighbours": {"Ba": "8 I at 3.39 to 3.80 Å", "I1": "1 I at 3.25 Å and 3 Ba (1 at 3.47, 1 at 3.67 and 1 at 3.80 Å)", "I2": "3 Ba (1 at 3.39, 1 at 3.53 and 1 at 3.54 Å)", "I3": "2 I at 2.87 and 3.25 Å and 2 Ba at 3.55 and 3.56 Å"}, "lowest_mixture_of_other_formulas": [{"formula": "BaI2", "space_group": "Pnma", "share_of_atoms": 0.75, "formation_energy_eV_per_atom": -2.096, "structure_is_from": "the Materials Project"}, {"formula": "I2", "share_of_atoms": 0.25}], "energy_above_that_mixture_meV_per_atom": 73}, "notes_on_the_results": {"notes": ["DFT reaches this structure both by itself and after a learned potential has taken the relaxation's first steps. No distortion of lower symmetry was looked for, except any that an order of spins or orbitals brings, so the crystal may be unstable against one.", "Through its 8 I, Ba shares a face with 1 Ba, edges with 3 Ba, and corners with 4 Ba.", "No moments survive from a start with parallel spins.", "The band gap is indirect, from a point near k = (−0.04, 0.12, 0.27) to the zone-boundary point k = (0.5, 0, 0). The least direct gap lies at a point near k = (−0.11, 0.1, 0.19). Here k is in the reciprocal axes of the conventional cell."], "on_the_method": {"known_error": "On compounds with a large volume per atom in our tests, it missed measured formation enthalpies by 0.06 eV per atom and volumes by 1.7% on average. Its competing phases and elements may have used any of our builds. Put on one zero, their energies agreed within 0.13 meV per atom in nine of ten, but about one magnetic run in fifty ended in another state."}}, "run_times": {"relaxation_and_ground_state": ["The learned potential PET-MAD, first guess at the structure, which DFT may not use (8 atoms): 18 s on 4 vCPUs (AMD EPYC).", "Our DFT code, r²SCAN+rVV10 single point, 2 runs (8 atoms, 36 k-points, spin-polarised): 5 s each on 16 vCPUs (AMD EPYC).", "Our DFT code, r²SCAN+rVV10 single point (8 atoms, 3×3×3 k-mesh): 18 s on 4 vCPUs (Intel Xeon).", "Our DFT code, r²SCAN+rVV10 relaxation, 4 runs (8 atoms): from 3 s (3×3×3 k-mesh, 2 steps) to 24 s (120 k-points, 2 steps) on 16 vCPUs, summing to 59 s.", "Our DFT code, r²SCAN+rVV10 single point with band energies, 3 runs (8 atoms, 36 k-points): from 6 s (bands at 139 k-points) to 12 s (bands at 60 k-points) on 16 vCPUs, summing to 24 s.", "Our DFT code, r²SCAN+rVV10 single point with band energies (8 atoms, 36 k-points, bands at 15 k-points): 23 s on 4 vCPUs (Intel Xeon).", "Our DFT code, r²SCAN+rVV10+SOC single point with band energies (8 atoms, 3×3×3 k-mesh, bands at 16 k-points): 25 s on 16 vCPUs (Intel Xeon).", "Together these used 35 vCPU-minutes."]}}